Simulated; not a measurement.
{"formula": "SrVO(PO4)", "space_group": "C2/c", "property": "electronic permittivity and Born charges", "method": {"name": "HSE06 perturbation theory, with the ions held, on the structure from r²SCAN+U (U = 1 eV on V), in its magnetic order", "program": "dft", "known_error": "In our tests of HSE06 on 15 magnetic insulators, beside four in which it gave no value or didn't finish, the electronic permittivity was typically 6% from the measured one, and no crystal's mean error was much over 10%, except in two compounds of Eu, whose values were 20 and 51% too high."}, "notes": ["The indices and the reflectance, at normal incidence, hold well below the gap and above the vibrations, and the polarisability is by Clausius and Mossotti's relation. A single permittivity is a mean over directions, and the single index and the reflectance follow from the mean electronic permittivity. The principal indices are listed lowest first, and the birefringence is their spread.", "Tensors have x along a and y in the plane of a and b, and a Born tensor is that of the atom at its site's listed position, with a row for each direction of the field. An element's sites are numbered in the structure's order.", "The structure's stability wasn't tested in HSE06.", "The remaining notes are on the crystal's structure and ground state.", "In our tests on oxides, the gap in r²SCAN with a U missed measured ones by 0.5 eV on average, and was about as often too wide as too narrow.", "r²SCAN+U can choose the wrong magnetic order, or give one to a crystal that really has none."], "caution": "Some of these results are doubtful; see the notes after them.", "structure": {"cell": {"a": 6.713, "b": 8.987, "c": 7.021, "beta": 112.97}, "sites": [["Sr", "4e", 0, 0.3315, 0.25], ["V", "4a", 0, 0, 0], ["P", "4e", 0, 0.6834, 0.25], ["O", "4e", 0, 0.0635, 0.25], ["O", "8f", 0.0988, 0.2186, 0.6275], ["O", "8f", 0.1723, 0.4187, 0.9063]], "relaxed_in": "r²SCAN+U (U = 1 eV on V)", "starting_structure": "a calculated one from the Alexandria database"}, "values": {"electronic_permittivity": 3.73, "refractive_index": 1.93, "principal_refractive_indices": [1.739, 1.789, 2.226], "birefringence": 0.487, "reflectance_below_the_gap": 0.101, "electronic_polarisability_Å3_per_formula_unit": 11.1, "electronic_permittivity_tensor": [[3.28, 0, -0.66], [0, 3.2, 0], [-0.66, 0, 4.7]], "born_charges_e": [{"site": "Sr", "mean": 2.57, "tensor": [[2.54, 0, 0.04], [0, 2.85, 0], [-0.02, 0, 2.31]]}, {"site": "V", "mean": 3.99, "tensor": [[3.07, 0.12, -1.29], [0.35, 3.09, 0.42], [-0.35, 1.05, 5.81]]}, {"site": "P", "mean": 3.7, "tensor": [[3.5, 0, 0.39], [0, 3.94, 0], [-0.23, 0, 3.65]]}, {"site": "O1", "mean": -2.75, "tensor": [[-1.56, 0, 1.62], [0, -1.89, 0], [0.87, 0, -4.82]]}, {"site": "O2", "mean": -1.86, "tensor": [[-1.78, 0.42, 0.27], [0.44, -2.08, -0.57], [0.33, -0.53, -1.72]]}, {"site": "O3", "mean": -1.89, "tensor": [[-1.99, -0.55, -0.65], [-0.5, -1.91, -0.41], [-0.47, -0.46, -1.76]]}]}, "ground_state": {"method": "r²SCAN+U", "program": "dft", "energy_above_hull_meV_per_atom": 31, "magnetic_order": "ferromagnetic", "kind_of_order_is_decided_in_this_method": false}, "notes_on_the_results": {"notes": ["Where the gap without exact exchange is narrow or closed, as it is here, HSE06's electronic permittivity can be far off.", "The remaining notes are on the crystal's structure and ground state.", "The magnetic order is undecided, since the lowest states are too close to rank with confidence."]}, "run_times": {"this_property": ["HSE06 single point (16 atoms, 45 k-points, spin-polarised): 3.1 min on 16 vCPUs (Intel Xeon).", "HSE06 DFPT permittivity and Born charges with their ground state (16 atoms, 45 k-points, further k-points of its own for the field's response, spin-polarised): 12 min on 32 vCPUs (Intel Xeon).", "Together these used 7.0 vCPU-hours."]}}